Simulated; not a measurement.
{"formula": "Mg2ZnSeS2", "space_group": "Cmc2_1", "property": "piezoelectric response", "method": {"name": "r²SCAN, from the Berry phases and stresses of strained cells, the Born charges and the vibrations at Γ, at 0 K", "program": "dft", "known_error": "In our tests of r²SCAN on three crystals like wurtzite, d₃₃ was 2 to 20% from the measured one, and a soft crystal's coefficients, or those whose electrons' and atoms' parts largely cancel, can be much further off."}, "notes": ["The coefficients are the independent ones of one domain, in Voigt's notation, with x along a and y in the plane of a and b. e is for a held strain, and d for a free crystal.", "The remaining notes are on the crystal's structure and ground state.", "The gap in r²SCAN is typically 20 to 30% too narrow, by our tests."], "values": {"largest_longitudinal_e_C_per_m2": 0.37, "largest_longitudinal_d_pC_per_N": 6.1, "largest_shear_d_pC_per_N": 9.1, "size_of_hydrostatic_d_pC_per_N": 0.0, "largest_longitudinal_g_mV_m_per_N": 86.4, "largest_thickness_coupling_k2_percent": 1.9, "largest_shear_thickness_coupling_k2_percent": 3.3, "largest_clamped_film_e31f_C_per_m2": 0.34, "largest_harvesting_figure_GPa": 1.7, "e_C_per_m2": {"e15": -0.18, "e24": -0.16, "e31": -0.19, "e32": -0.18, "e33": 0.37}, "d_pC_per_N": {"d15": -9.0, "d24": -7.7, "d31": -3.0, "d32": -3.1, "d33": 6.1}, "elastic_constants_GPa": {"C11": 93.9, "C12": 48.8, "C13": 40.6, "C22": 94.3, "C23": 42.2, "C33": 102, "C44": 21.2, "C55": 19.6, "C66": 21.8}}, "structure": {"cell": {"a": 11.991, "b": 6.971, "c": 6.532}, "sites": [["Mg", "8b", 0.1706, 0.1625, 0], ["Zn", "4a", 0, 0.3251, 0.4845], ["Se", "4a", 0, 0.3421, 0.8607], ["S", "8b", 0.163, 0.1692, 0.3759]], "relaxed_in": "r²SCAN", "starting_structure": "a calculated one from the Alexandria database"}, "ground_state": {"method": "r²SCAN", "program": "dft", "energy_above_hull_meV_per_atom": 36, "magnetic_order": "none"}, "notes_on_the_results": {"notes": ["The longitudinal e is largest in size along c, at +0.37 C/m². Of that, −0.52 comes from the electrons with the atoms held, and +0.89 from the atoms' shifts, to which the vibration at 333 cm⁻¹ (52% Mg and 47% S, by kinetic energy) gives +0.47.", "A plate's most nearly longitudinal thickness vibration has a coupling k² of up to 1.9%, with the plate's normal along c. Along it, the static permittivity with the cell held is 7.6, and the stiffness against stretching is 102 GPa. A shear thickness vibration's k² is up to 3.3%, with the normal along (x, y, z) = (0.53, 0.00, 0.85). Its motion is along (x, y, z) = (0.89, 0.00, −0.45), with an e of 0.24 C/m² in size and a stiffness at zero field of 26.5 GPa. The static permittivity along that normal is 7.4.", "In a film that its substrate holds in the plane, the transverse coefficient e₃₁,f, which is the charge on its faces for a stretch in the plane, is up to 0.34 C/m² in size, with the film's normal along c. With that normal, e₃₁,f is −0.34 C/m² for any stretch in the plane. Of the −0.34, +0.47 comes from the electrons with the atoms held, and −0.81 from the atoms' shifts. The harvesting figure e₃₁,f²/ε is up to 1.7 GPa, with the normal along (x, y, z) = (0.90, 0.00, 0.44), where e₃₁,f is 0.32 C/m² in size and the film's relative permittivity is 7.2.", "In size, the largest longitudinal d is 6.1 pC/N, along c. The largest voltage coefficient g of a plate with electrodes on its faces, which is d over the free crystal's permittivity, both along its normal, is 86.4 mV m/N, along c. The largest shear coefficient of any cut is 9.1 pC/N in size, with the field along (x, y, z) = (0.50, 0.00, 0.87), and the shear in a plane that contains the field. The hydrostatic coefficient, which is the polarisation that an equal pressure on all sides gives, is 0.0 pC/N in size. For a field along the polar axis, in whichever sense gives the larger result, the least of the three principal strain coefficients is −3.1 pC/N."]}, "run_times": {"this_property": ["r²SCAN DFPT Γ-point phonons, permittivity and Born charges with their ground state (12 atoms, 36 k-points, further k-points of its own for the field's response): 39 s on 16 vCPUs (AMD EPYC).", "r²SCAN single point with Berry-phase polarisation, 7 runs (12 atoms, 4×4×4 k-mesh): 29 to 47 s each on 4 vCPUs (AMD EPYC), summing to 4.6 min.", "Together these used 29 vCPU-minutes."]}}